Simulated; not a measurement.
{"formula": "CsBF4", "space_group": "Pnma", "property": "point defect", "of": {"defect": "interstitial Cs"}, "method": {"name": "r²SCAN supercell at one k-point, searched from several starting structures in PBEsol, corrected for its size, and set against HSE06's band edges", "program": "VASP 6.6.1, with our DFT code for the band edges and the permittivity, and pydefect 0.10.1 for the correction"}, "notes": ["Charges from +1 to −1 were calculated, in a supercell of 48 atoms whose images lie 9.5 Å apart. There, at one mean-value k-point, away from Γ, VASP relaxed seven defect structures with PBEsol, and then, with r²SCAN, the best at each charge that the defect held. A relaxation stops, often at its first step in the second functional, once it is predicted to gain under 4 meV more in the first or 8 meV in the second, and that gain is counted. One that runs out of steps may have up to 50 meV left. The size correction (after Kumagai and Oba) uses a static permittivity of 4.2 to 5.4 by axis.", "Only its likeliest places were calculated, so a lower one may have been missed. Only the nearest neighbours are listed, so longer bonds may be left out.", "The remaining notes are on the crystal's structure and ground state.", "The gap of a halide in r²SCAN is typically 25 to 35% too narrow, by our tests."], "caution": "Some of these results are doubtful; see the notes after them.", "structure": {"cell": {"a": 9.73, "b": 5.702, "c": 7.653}, "sites": [["Cs", "4c", 0.1967, 0.25, 0.1559], ["B", "4c", 0.0406, 0.25, 0.7047], ["F", "4c", 0.1237, 0.25, 0.556], ["F", "4c", 0.4013, 0.25, 0.8405], ["F", "8d", 0.0693, 0.0494, 0.806]], "relaxed_in": "r²SCAN", "starting_structure": "a measured one from the Crystallography Open Database"}, "values": {"stable_charges": null, "transition_levels": null, "formation_energy_with_fermi_level_at_valence_band_top_eV": null, "formation_energy_with_fermi_level_in_mid_gap_eV": null}, "ground_state": {"method": "r²SCAN", "program": "our DFT code", "energy_above_hull_meV_per_atom": 0, "magnetic_order": "none"}, "notes_on_the_results": {"notes": ["The band edges are HSE06's, by our DFT code, 10.0 eV apart. Aligned by the mean electrostatic potential, HSE06's valence-band top lies 1.15 eV below r²SCAN's, and its conduction-band bottom 0.16 eV above r²SCAN's, whose gap is 8.74 eV with the supercell's settings. Unless it is said below, a deep level stays put while those edges move, so its depth changes by that edge's shift.", "The defect's levels aren't settled, since at a charge of 0 and −1 the whole cell rearranged.", "The study goes on without counting those runs of the defect, so none of the numbers below is settled. That leaves no calculated state at a charge of 0 and −1, though one there may be stable. It may lie far lower, so any formation energy below may be far too high, and any charge beyond those that were calculated is a guess. As the Fermi level rises through the gap, the defect's charge goes from +1 to 0. (+1/0) isn't settled: at a charge of 0, a state that holds its electron may be missing. It isn't known whether the defect can turn negative.", "At a charge of +1, it has 8 F at 2.79 to 3.08 Å and 2 B at 3.19 Å, and one F atom has moved 1.1 Å away from it.", "Formation energy, not settled: −0.66 eV with the Fermi level in mid-gap (−5.68 eV at the valence-band top and 4.11 eV or less at the conduction-band bottom), under the conditions of growth that favour the defect most, with a chemical potential, counted from the element at 0 K, of −1.10 eV for Cs, in equilibrium with elemental B and solid CsF from the Materials Project. Under the conditions that favour it least, it costs 5.39 eV more. Where the energy is below zero, the defect would form until it had moved the Fermi level.", "At a charge of 0 and −1 at least one starting structure didn't settle, or rearranged the whole cell, and is left out.", "These further numbers aren't settled. States at a charge of 0 and −1 aren't counted, since the whole cell rearranged. If they are counted, then by r²SCAN's own states, at +1, 0 and −1, (+1/0) lies 0.72 eV below the conduction-band bottom, and the uncounted state at a charge of −1 misses being stable by 0.42 eV.", "The remaining notes are on the crystal's structure and ground state.", "Learned potentials relaxed some other structures of this formula and put them higher, and DFT didn't calculate them, so one may still be lower."], "on_the_method": {"known_error": "This sort of defect wasn't checked systematically, but donors' levels deeper than 0.1 eV were 0.4 eV from measured ones on average, and anion vacancies' 0.6 eV; formation energies were 0.5 eV off for Schottky and Frenkel pairs, nearly all in halides, and a like calculation of neutral oxygen vacancies was 0.8 eV off."}}, "run_times": {"this_property": ["Our DFT code, r²SCAN single point (24 atoms, 24 k-points): 24 s on 4 vCPUs (Intel Xeon).", "Our DFT code, HSE06 single point (24 atoms, 18 k-points): 45 s on 16 vCPUs (AMD EPYC).", "Our DFT code, r²SCAN single point with band energies (24 atoms, 54 k-points, bands at 4 k-points): 34 s on 4 vCPUs (Intel Xeon).", "Our DFT code, r²SCAN DFPT Γ-point phonons, permittivity and Born charges with their ground state (24 atoms, 24 k-points, further k-points of its own for the field's response): 32 s on 16 vCPUs (AMD EPYC).", "pydefect, finite-size charge corrections, 10 runs: 2 s each on 4 vCPUs, summing to 20 s.", "Its runs, timed or not, include those on the perfect crystal, and any on an element, but not those behind its hull of competing phases."]}}